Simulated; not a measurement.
{"formula": "EuZnPH", "space_group": "P6_3mc", "property": "electric field gradients and quadrupole couplings", "method": {"name": "r²SCAN", "program": "dft", "known_error": "In our tests on 74 crystals, none a known magnet or with a U, 83 quadrupole couplings lay typically 10% from the measured ones, but small ones can be far off, and in four salts with nearly degenerate d orbitals Fe's Mössbauer splittings were mostly 1.6 to 3 times too large."}, "notes": ["The gradients are for atoms at rest. Vzz is the tensor's principal value of largest size. A coupling is the size of eQVzz/h, for the isotope's tabulated quadrupole moment Q (Stone, IAEA, INDC(NDS)-0833, 2021).", "Spin–orbit coupling is left out, which can move the gradients at and beside Eu. In our tests it moved some heavy elements' by next to nothing, and Bi's in Bi₂Se₃ by over half.", "We haven't compared a gradient at Eu with measurement, so the known error doesn't cover it.", "The gradients are those of the magnetic state, whose order, uneven filling of the orbitals or slight distortion can give a site a gradient or an asymmetry that the structure's symmetry forbids. Where it makes a site's atoms differ, the largest is given. An NQR line leaves out the hyperfine field of that order, which would split it.", "Our tests had no ²H.", "The remaining notes are on the crystal's structure and ground state.", "r²SCAN can make the volume of a compound of divalent Eu 5% too small.", "r²SCAN can choose the wrong magnetic order in a metal."], "caution": "Some of these results are doubtful; see the notes after them.", "values": {"sites": {"Eu": {"Vzz_1e21_V_per_m2": -1.32, "asymmetry": 0.0, "isotope": "151Eu", "quadrupole_coupling_size_MHz": 28.9, "highest_NQR_line_MHz": 8.66}, "Zn": {"Vzz_1e21_V_per_m2": -0.53, "asymmetry": 0.0, "Vzz_axis": "along c (towards a neighbouring H)", "isotope": "67Zn", "quadrupole_coupling_size_MHz": 1.56, "highest_NQR_line_MHz": 0.468}, "P": {"Vzz_1e21_V_per_m2": -4.46, "asymmetry": 0.0}, "H": {"Vzz_1e21_V_per_m2": 0.37, "asymmetry": 0.0, "isotope": "2H", "quadrupole_coupling_size_MHz": 0.026, "highest_NQR_line_MHz": 0.019}}}, "structure": {"cell": {"a": 4.064, "c": 9.766}, "sites": [["Eu", "2b", "1/3", "2/3", 0], ["Zn", "2a", 0, 0, 0.2481], ["P", "2b", "1/3", "2/3", 0.3107], ["H", "2a", 0, 0, 0.0739]], "relaxed_in": "r²SCAN", "starting_structure": "a guess, made by putting other elements into another crystal's structure, and relaxing or resizing it with learned potentials"}, "ground_state": {"method": "r²SCAN", "program": "dft", "energy_above_hull_meV_per_atom": 0, "magnetic_order": "ferromagnetic"}, "notes_on_the_results": {"notes": ["At Eu, P and H, a coarser mesh of k-points may change the gradient by up to a quarter, or by 0.04 × 10²¹ V/m² where it is small.", "The remaining notes are on the crystal's structure and ground state.", "r²SCAN puts europium's filled 4f states too high, which often closes a gap, and then makes its magnetic order unreliable. In that functional the crystal's electrons nearly fill whole bands, so the real one may well be a semiconductor."]}, "run_times": {"this_property": ["r²SCAN single point with electric field gradients, 2 runs (8 atoms, spin-polarised): 49 s (1,792 k-points) and 96 s (3,600 k-points) on 16 vCPUs (Intel Xeon)."]}}